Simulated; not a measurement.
{"formula": "Ba3SrGa3", "space_group": "P6_3/mmc", "property": "optical response and colour of a metal", "method": {"name": "r²SCAN", "program": "dft", "known_error": "In our tests on 21 metals, its reflectance near 633 nm missed the measured one by 4 percentage points in the median, but by 19 to 28 in copper, TiN and AuAl₂, and in an earlier test by 38 in VN."}, "notes": ["The spectrum is that of independent particles, without local fields or spin–orbit coupling. The free electrons' damping isn't calculated, but taken as 0.1 eV. The transitions between bands are smeared by 0.1 eV, and their lifetimes, which would smooth peaks and dips, are left out.", "A reflectance is a flat surface's at normal incidence, and the colour is that of its mirror reflection in daylight. They and ε are means over polarisations. The film is free-standing and has that mean ε, and the sunlight is AM1.5G. The sphere is far smaller than the wavelength, and a value for a range is a mean over photon energy.", "The lowest plasmon is taken as the first energy at which ε₁ rises through zero with an ε₂ under 2, or under 5 if that zero is sharp. The strongest peak of energy loss can lie far higher. Over 8 eV ε₁ often grazes zero, so the plasmon can be many eV wide, and another zero could have counted. Its energy hasn't been tested against measurement."], "values": {"unscreened_plasma_energy_of_free_electrons_eV": 1.97, "polarisation_of_plasmon_and_onset": "none, as they are those of the mean ε", "lowest_plasmon_eV": 9.43, "interband_onset_eV": null, "reflectance_percent": {"450 nm": 51, "550 nm": 51, "633 nm": 50, "650 nm": 51}, "permittivity_at_633_nm": {"ε1": 2.9, "ε2": 18}, "interband_ε2": {"0.5 eV": 23, "0.75 eV": 20, "1 eV": 19, "1.25 eV": 19, "1.5 eV": 19, "2 eV": 18, "3 eV": 13, "5 eV": 3.7}, "colour_CIELAB": {"L*": 76, "a*": 0, "b*": -1, "C*": 1}, "sunlight_absorbed_by_an_opaque_piece_percent": 50, "daylight_through_a_10_nm_film_percent": 26, "width_of_hyperbolic_range_eV": 0.0, "absorption_of_a_small_sphere_in_water_um2_per_um3": {"400 to 700 nm": 16, "700 to 1350 nm": 4.8}, "mean_interband_ε2_from_800_to_2500_nm": 19}, "structure": {"cell": {"a": 5.827, "c": 16.527}, "sites": [["Ba", "2b", 0, 0, 0.25], ["Ba", "4f", "1/3", "2/3", 0.6129], ["Sr", "2a", 0, 0, 0], ["Ga", "2c", "1/3", "2/3", 0.25], ["Ga", "4f", "1/3", "2/3", 0.0992]], "relaxed_in": "r²SCAN", "starting_structure": "a calculated one from the Alexandria database"}, "ground_state": {"method": "r²SCAN", "program": "dft", "energy_above_hull_meV_per_atom": 17, "magnetic_order": "none"}, "notes_on_the_results": {"notes": ["The free electrons' plasma energy is 1.97 eV (1.9 across c and 2.0 along c). The mean ε₁ first rises through zero at 0.45 eV, but with an ε₂ of 31 that is too damped to count as a plasmon. The lowest zero that is sharp, or has little loss, is the plasmon at 9.43 eV.", "The mean ε₂ of the transitions between bands is already over 1 at 0.3 eV, the lowest energy that is looked at, so no onset is given. A clear window, in which it stays under 1 just above the plasmon, is looked for only where the plasmon lies under 5 eV.", "The absorption of a small sphere of it in water has no strong, clear peak between 0.5 and 5 eV, but rises to 151 μm² per μm³ by 5 eV. The sphere's plasmon needs ε₁ near −3.5 and a small ε₂.", "From 2.15 eV to 2.60 eV, ε₁ is negative for one polarisation and positive for another, and that is the widest of several such stretches. But to count as hyperbolic it has to be larger in size than ε₂ in both, and no such range is 0.05 eV wide. Within that stretch it comes nearest at 2.27 eV, where ε is 2.0 + 17i across c and −2.4 + 18i along c."]}, "run_times": {"this_property": ["r²SCAN single point with independent-particle optics (14 atoms, 192 k-points, 250 bands, k·p interpolation between the k-points): 3.1 min on 4 vCPUs (AMD EPYC)."]}}